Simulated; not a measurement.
{"material": "W on GaN(10-10)", "family": "contacts to nitride semiconductors", "design": {"semiconductor": "GaN", "face": "(10-10)", "contact": "W"}, "name": "W on GaN(10-10)", "semiconductor": "GaN", "semiconductor_face": "(10-10)", "contact": "W", "contact_structure": "bcc", "contact_space_group": "Im-3m", "spin": "none, so any magnetic order is left out", "terminating_element": null, "segregated_element": null, "method": "Periodic cells of alternating semiconductor and contact, each with two interfaces and its own orientation of the contact, which takes the strain. The learned potential PET-MAD chose each cell's endings and arrangement. Our DFT code then relaxed all but the semiconductor's middle in r²SCAN (PAW, 480 eV). A barrier joins r²SCAN's Fermi level to the bulk's HSE06 band edges through the electrostatic potential in that middle, with spin–orbit coupling in the valence edge. It and the interface energy are means of the cell's two interfaces. The interface energy is against the bulk semiconductor and the strained contact, whose strain energy is the learned potential's, at the chemical potentials given, which are in the middle of any range that is left free, and against the pure element for any added atoms. That with no reservoir has each cell at the potentials that favour it least, of those that the two crystals allow. A relaxation has settled once its forces are under 0.12 eV/Å and the next step promises under 0.03 eV, or once they are under 0.35 eV/Å and two steps have gained under 0.03 eV.", "check_against_measurements": {"summary": "This method failed its comparison with measurements on such contacts. Against published electron barriers of 13 contacts on GaN and AlN, it was 1.16 eV off (root mean square), though studies of n-type and p-type layers differ by more than that among themselves. Within one study, the difference between two contacts was 1.00 eV off, which is worse than the 0.42 eV of predicting none. AlGaN₂, BN, most compounds and interface energies are unchecked. That comparison came before the search was made to favour stoichiometric faces, and a rerun of most of its cases was still worse than predicting none. The calculated gaps of GaN and AlN are 3.15 and 5.61 eV, against a measured 3.43 (Liu et al., MRS Proceedings) and 6.02 (Physical Review B 82, 075208, 2010). So these values are this method's, and aren't known to be a real contact's.", "properties": {}}, "notes": ["every interface is clean and at 0 K; the search lets the outer 3 to 4 Å of each crystal mix, which for a reactive metal can take up most or all of the contact, as that may be only 11 Å thick", "the search is short and can miss the lowest arrangement, and the barriers have no image lowering or band bending", "the k-mesh is shifted to leave out the zone's centre, so states at a band's very edge aren't sampled; a negative barrier means that the Fermi level lies in the band, and its size is rough", "VASP supplied the band edges' small steps from the k-mesh to the true extrema, and the spin–orbit shift", "in choosing the cells, any more or less N than a stoichiometric face has was priced at whichever end of the semiconductor's range of chemical potentials favours it least"], "electron_barrier_eV": 0.87, "hole_barrier_eV": 2.28, "hse06_band_gap_eV": 3.15, "interface_energy_J_per_m2": 2.58, "interface_energy_with_no_reservoir_J_per_m2": 2.58, "values_are": "means over the cells", "cells_without_a_result": 0, "barrier_standard_error_eV": 0.16, "barrier_standard_error_is": "from the 0.27 eV by which such a contact's cells usually scatter", "chemical_potentials_against_the_elements_eV": {"Ga": -0.65, "N": -0.65, "W": 0.0}, "cells": [{"contact_face": "(310)", "contact_strains_percent": [3.7, 0.6], "area_angstrom2": 66.2, "formula": "Ga64N64W54", "electron_barrier_eV": 0.89, "hole_barrier_eV": 2.27, "interface_energy_J_per_m2": 2.34, "rough_electron_barriers_at_the_semiconductors_upper_and_lower_faces_from_the_field_in_its_middle_eV": [1.14, 0.63], "k_mesh": [4, 4, 1], "largest_force_eV_per_angstrom": 0.103, "relaxation_settled": true, "thickest_mixed_layer_angstrom": 0.0, "contact_atoms": 54, "contact_atoms_over_3.6_angstrom_from_the_semiconductors": 32, "structure_from_the_learned_potential": {"lattice_angstrom": [[6.377, 0.0, 0.0], [0.0, 10.388, 0.0], [-1.599, -2.43, 36.031]], "species": ["W", "W", "W", "W", "W", "W", "W", "W", "W", "W", "W", "W", "W", "W", "W", "W", "W", "W", "Ga", "Ga", "N", "N", "N", "N", "Ga", "Ga", "N", "N", "Ga", "Ga", "Ga", "Ga", "N", "N", "Ga", "Ga", "N", "N", "N", "N", "Ga", "Ga", "Ga", "N", "Ga", "N", "Ga", "N", "Ga", "N", "Ga", "N", "Ga", "N", "Ga", "N", "Ga", "N", "Ga", "N", "Ga", "N", "Ga", "N", "Ga", "N", "Ga", "N", "Ga", "N", "Ga", "N", "Ga", "N", "Ga", "N", "Ga", "N", "Ga", "N", "Ga", "N", "Ga", "N", "Ga", "N", "Ga", "N", "Ga", "N", "Ga", "N", "Ga", "N", "Ga", "N", "Ga", "N", "Ga", "N", "Ga", "N", "Ga", "N", "Ga", "N", "Ga", "Ga", "N", "N", "Ga", "Ga", "N", "N", "Ga", "Ga", "N", "N", "Ga", "Ga", "N", "N", "N", "N", "Ga", "Ga", "N", "N", "Ga", "Ga", "Ga", "Ga", "N", "N", "Ga", "Ga", "N", "N", "N", "N", "Ga", "Ga", "N", "N", "Ga", "Ga", "W", "W", "W", "W", "W", "W", "W", "W", "W", "W", "W", "W", "W", "W", "W", "W", "W", "W", "W", "W", "W", "W", "W", "W", "W", "W", "W", "W", "W", "W", "W", "W", "W", "W", "W", "W"], "cartesian_positions_angstrom": [[6.376, 2.118, -13.822], [3.187, 2.118, -13.822], [4.78, 7.256, -13.771], [1.592, 7.256, -13.771], [4.782, 10.429, -12.847], [1.593, 10.429, -12.847], [6.376, 5.183, -12.752], [3.187, 5.183, -12.752], [-0.002, 8.234, -11.862], [3.187, 8.234, -11.862], [4.782, 3.171, -11.765], [1.594, 3.171, -11.765], [3.187, 1.168, -10.957], [6.375, 1.168, -10.957], [4.783, 6.164, -10.704], [1.595, 6.164, -10.704], [1.594, 9.505, -10.102], [4.782, 9.505, -10.102], [-0.003, 3.593, -9.552], [3.186, 3.593, -9.552], [6.374, 5.715, -9.241], [3.186, 5.715, -9.241], [-0.002, 0.169, -9.196], [3.187, 0.169, -9.196], [0.005, 7.692, -9.023], [3.194, 7.692, -9.023], [3.188, 3.28, -7.527], [6.376, 3.28, -7.527], [6.376, 5.212, -7.31], [3.188, 5.212, -7.31], [3.188, 10.336, -7.289], [6.376, 10.336, -7.289], [6.377, 8.362, -7.209], [3.188, 8.362, -7.209], [4.782, 2.613, -6.584], [1.594, 2.613, -6.584], [1.594, 0.649, -6.454], [4.782, 0.649, -6.454], [1.594, 5.816, -6.417], [4.782, 5.816, -6.417], [4.783, 7.752, -6.326], [1.594, 7.752, -6.326], [4.783, 0.028, -4.583], [4.782, 8.455, -4.555], [4.783, 5.157, -4.574], [4.782, 3.21, -4.675], [1.594, 0.028, -4.583], [1.594, 8.455, -4.555], [1.594, 5.157, -4.574], [1.594, 3.21, -4.675], [3.188, 7.792, -3.682], [3.188, 5.836, -3.682], [3.188, 2.599, -3.682], [3.188, 0.642, -3.682], [6.377, 7.792, -3.682], [6.377, 5.836, -3.682], [6.377, 2.599, -3.682], [6.377, 0.642, -3.682], [6.377, 0.002, -1.841], [6.377, 8.433, -1.841], [6.377, 5.196, -1.841], [6.377, 3.239, -1.841], [3.188, 0.002, -1.841], [3.188, 8.433, -1.841], [3.188, 5.196, -1.841], [3.188, 3.239, -1.841], [4.783, 7.792, -0.92], [4.783, 5.836, -0.92], [4.783, 2.599, -0.92], [4.783, 0.642, -0.92], [1.594, 7.792, -0.92], [1.594, 5.836, -0.92], [1.594, 2.599, -0.92], [1.594, 0.642, -0.92], [1.594, 0.002, 0.92], [1.594, 8.433, 0.92], [1.594, 5.196, 0.92], [1.594, 3.239, 0.92], [4.783, 0.002, 0.92], [4.783, 8.433, 0.92], [4.783, 5.196, 0.92], [4.783, 3.239, 0.92], [6.377, 7.792, 1.841], [6.377, 5.836, 1.841], [6.377, 2.599, 1.841], [6.377, 0.642, 1.841], [3.188, 7.792, 1.841], [3.188, 5.836, 1.841], [3.188, 2.599, 1.841], [3.188, 0.642, 1.841], [3.188, 0.002, 3.682], [3.188, 8.433, 3.682], [3.188, 5.196, 3.682], [3.188, 3.239, 3.682], [6.377, 0.002, 3.682], [6.377, 8.433, 3.682], [6.377, 5.196, 3.682], [6.377, 3.239, 3.682], [1.595, 7.796, 4.597], [1.594, 5.839, 4.598], [1.595, 2.594, 4.584], [1.594, 0.638, 4.612], [4.783, 7.796, 4.597], [4.782, 5.839, 4.598], [4.783, 2.594, 4.584], [4.782, 0.638, 4.612], [4.783, 5.201, 6.426], [1.595, 5.201, 6.426], [4.783, 3.242, 6.418], [1.595, 3.242, 6.418], [4.783, 10.391, 6.452], [1.594, 10.391, 6.452], [4.783, 8.436, 6.445], [1.595, 8.436, 6.445], [3.19, 2.594, 7.314], [0.001, 2.594, 7.314], [3.189, 5.843, 7.352], [6.377, 5.843, 7.352], [6.378, 7.801, 7.356], [3.19, 7.801, 7.356], [3.188, 0.639, 7.392], [6.377, 0.639, 7.392], [3.19, 3.236, 9.143], [6.378, 3.236, 9.143], [6.378, 5.186, 9.171], [3.19, 5.186, 9.171], [0.002, 8.445, 9.206], [3.19, 8.445, 9.206], [6.377, 10.395, 9.242], [3.188, 10.395, 9.242], [4.784, 2.583, 10.036], [1.596, 2.583, 10.036], [4.783, 5.872, 10.085], [1.595, 5.872, 10.085], [4.785, 7.827, 10.114], [1.596, 7.827, 10.114], [4.782, 0.637, 10.191], [1.594, 0.637, 10.191], [1.596, 3.385, 11.751], [4.785, 3.385, 11.751], [1.594, 5.338, 11.916], [4.782, 5.338, 11.916], [1.596, 8.434, 11.959], [4.784, 8.434, 11.959], [4.78, 10.448, 12.109], [1.592, 10.448, 12.109], [3.2, 7.999, 13.26], [0.012, 7.999, 13.26], [4.782, 2.752, 13.464], [1.594, 2.752, 13.464], [3.19, 0.682, 14.305], [0.001, 0.682, 14.305], [1.59, 5.915, 14.41], [4.778, 5.915, 14.41], [1.589, 9.019, 15.295], [4.777, 9.019, 15.295], [6.375, 3.838, 15.351], [3.186, 3.838, 15.351], [3.184, 6.94, 16.306], [6.373, 6.94, 16.306], [1.59, 1.711, 16.346], [4.778, 1.711, 16.346], [6.372, 10.043, 17.291], [3.183, 10.043, 17.291], [1.588, 4.857, 17.338], [4.777, 4.857, 17.338], [1.589, 7.973, 18.283], [4.777, 7.973, 18.283], [3.183, 2.772, 18.297], [6.371, 2.772, 18.297], [3.182, 5.892, 19.287], [6.371, 5.892, 19.287], [4.777, 0.697, 19.277], [1.588, 0.697, 19.277], [4.777, 3.801, 20.284], [1.588, 3.801, 20.284], [6.371, 9.014, 20.251], [3.182, 9.014, 20.251], [6.371, 1.735, 21.266], [3.182, 1.735, 21.266], [1.588, 6.926, 21.254], [4.776, 6.926, 21.254]]}, "structure_relaxed_in_r2scan": {"lattice_angstrom": [[6.377, 0.0, 0.0], [0.0, 10.388, 0.0], [-1.598, -2.383, 36.02]], "species": ["W", "W", "W", "W", "W", "W", "W", "W", "W", "W", "W", "W", "W", "W", "W", "W", "W", "W", "Ga", "Ga", "N", "N", "N", "N", "Ga", "Ga", "N", "N", "Ga", "Ga", "Ga", "Ga", "N", "N", "Ga", "Ga", "N", "N", "N", "N", "Ga", "Ga", "Ga", "N", "Ga", "N", "Ga", "N", "Ga", "N", "Ga", "N", "Ga", "N", "Ga", "N", "Ga", "N", "Ga", "N", "Ga", "N", "Ga", "N", "Ga", "N", "Ga", "N", "Ga", "N", "Ga", "N", "Ga", "N", "Ga", "N", "Ga", "N", "Ga", "N", "Ga", "N", "Ga", "N", "Ga", "N", "Ga", "N", "Ga", "N", "Ga", "N", "Ga", "N", "Ga", "N", "Ga", "N", "Ga", "N", "Ga", "N", "Ga", "N", "Ga", "N", "Ga", "Ga", "N", "N", "Ga", "Ga", "N", "N", "Ga", "Ga", "N", "N", "Ga", "Ga", "N", "N", "N", "N", "Ga", "Ga", "N", "N", "Ga", "Ga", "Ga", "Ga", "N", "N", "Ga", "Ga", "N", "N", "N", "N", "Ga", "Ga", "N", "N", "Ga", "Ga", "W", "W", "W", "W", "W", "W", "W", "W", "W", "W", "W", "W", "W", "W", "W", "W", "W", "W", "W", "W", "W", "W", "W", "W", "W", "W", "W", "W", "W", "W", "W", "W", "W", "W", "W", "W"], "cartesian_positions_angstrom": [[6.377, 2.105, -13.821], [3.188, 2.105, -13.821], [4.783, 7.257, -13.758], [1.594, 7.257, -13.758], [4.783, 10.397, -12.852], [1.594, 10.397, -12.852], [6.377, 5.172, -12.761], [3.188, 5.172, -12.761], [-0.0, 8.274, -11.817], [3.188, 8.274, -11.818], [4.783, 3.145, -11.769], [1.594, 3.145, -11.769], [3.188, 1.114, -10.977], [6.377, 1.114, -10.977], [4.783, 6.142, -10.721], [1.594, 6.142, -10.721], [1.594, 9.535, -9.98], [4.783, 9.535, -9.98], [-0.0, 3.585, -9.6], [3.188, 3.585, -9.6], [6.377, 5.696, -9.242], [3.188, 5.696, -9.242], [-0.0, 0.22, -9.171], [3.188, 0.22, -9.171], [0.0, 7.656, -9.037], [3.189, 7.656, -9.037], [3.188, 3.284, -7.528], [6.377, 3.284, -7.528], [6.377, 5.204, -7.317], [3.188, 5.204, -7.317], [3.188, 10.341, -7.271], [6.377, 10.341, -7.271], [6.377, 8.374, -7.202], [3.188, 8.374, -7.202], [4.782, 2.623, -6.598], [1.594, 2.623, -6.598], [1.594, 0.659, -6.437], [4.782, 0.659, -6.437], [1.594, 5.825, -6.416], [4.782, 5.825, -6.416], [4.782, 7.758, -6.336], [1.594, 7.758, -6.336], [4.783, 0.026, -4.586], [4.783, 8.455, -4.546], [4.783, 5.158, -4.584], [4.783, 3.212, -4.663], [1.594, 0.026, -4.586], [1.594, 8.455, -4.546], [1.594, 5.158, -4.584], [1.594, 3.212, -4.663], [3.188, 7.792, -3.682], [3.188, 5.836, -3.682], [3.188, 2.599, -3.682], [3.188, 0.642, -3.682], [6.377, 7.792, -3.682], [6.377, 5.836, -3.682], [6.377, 2.599, -3.682], [6.377, 0.642, -3.682], [6.377, 0.002, -1.841], [6.377, 8.433, -1.841], [6.377, 5.196, -1.841], [6.377, 3.239, -1.841], [3.188, 0.002, -1.841], [3.188, 8.433, -1.841], [3.188, 5.196, -1.841], [3.188, 3.239, -1.841], [4.783, 7.792, -0.92], [4.783, 5.836, -0.92], [4.783, 2.599, -0.92], [4.783, 0.642, -0.92], [1.594, 7.792, -0.92], [1.594, 5.836, -0.92], [1.594, 2.599, -0.92], [1.594, 0.642, -0.92], [1.594, 0.002, 0.92], [1.594, 8.433, 0.92], [1.594, 5.196, 0.92], [1.594, 3.239, 0.92], [4.783, 0.002, 0.92], [4.783, 8.433, 0.92], [4.783, 5.196, 0.92], [4.783, 3.239, 0.92], [6.377, 7.792, 1.841], [6.377, 5.836, 1.841], [6.377, 2.599, 1.841], [6.377, 0.642, 1.841], [3.188, 7.792, 1.841], [3.188, 5.836, 1.841], [3.188, 2.599, 1.841], [3.188, 0.642, 1.841], [3.188, 0.002, 3.682], [3.188, 8.433, 3.682], [3.188, 5.196, 3.682], [3.188, 3.239, 3.682], [6.377, 0.002, 3.682], [6.377, 8.433, 3.682], [6.377, 5.196, 3.682], [6.377, 3.239, 3.682], [1.594, 7.793, 4.604], [1.594, 5.837, 4.596], [1.594, 2.591, 4.586], [1.594, 0.636, 4.607], [4.783, 7.793, 4.604], [4.783, 5.837, 4.596], [4.783, 2.591, 4.586], [4.783, 0.636, 4.607], [4.783, 5.191, 6.435], [1.594, 5.191, 6.435], [4.783, 3.234, 6.408], [1.594, 3.234, 6.408], [4.782, 10.378, 6.46], [1.594, 10.378, 6.46], [4.782, 8.424, 6.444], [1.594, 8.424, 6.444], [3.189, 2.582, 7.31], [0.0, 2.582, 7.31], [3.189, 5.833, 7.353], [6.377, 5.833, 7.353], [6.377, 7.79, 7.368], [3.188, 7.79, 7.368], [3.188, 0.628, 7.384], [6.377, 0.628, 7.384], [3.189, 3.226, 9.121], [6.377, 3.226, 9.121], [6.377, 5.173, 9.187], [3.189, 5.173, 9.187], [-0.001, 8.429, 9.206], [3.188, 8.429, 9.206], [6.376, 10.379, 9.259], [3.188, 10.379, 9.259], [4.783, 2.556, 10.009], [1.594, 2.556, 10.009], [4.783, 5.849, 10.097], [1.595, 5.849, 10.097], [4.782, 7.807, 10.13], [1.594, 7.807, 10.13], [4.782, 0.625, 10.187], [1.594, 0.625, 10.187], [1.595, 3.344, 11.712], [4.784, 3.344, 11.712], [1.594, 5.32, 11.956], [4.782, 5.321, 11.956], [1.592, 8.458, 11.953], [4.78, 8.458, 11.953], [4.782, 10.443, 12.137], [1.593, 10.443, 12.137], [3.189, 8.046, 13.282], [0.001, 8.046, 13.282], [4.78, 2.79, 13.443], [1.592, 2.79, 13.443], [3.185, 0.723, 14.298], [-0.003, 0.723, 14.298], [1.59, 5.962, 14.394], [4.778, 5.962, 14.394], [1.591, 9.067, 15.285], [4.779, 9.067, 15.285], [6.373, 3.877, 15.339], [3.185, 3.877, 15.339], [3.185, 6.984, 16.31], [6.373, 6.984, 16.31], [1.591, 1.774, 16.336], [4.779, 1.774, 16.336], [6.374, 10.084, 17.292], [3.185, 10.084, 17.292], [1.591, 4.893, 17.331], [4.779, 4.893, 17.331], [1.59, 8.016, 18.265], [4.779, 8.016, 18.265], [3.185, 2.814, 18.292], [6.373, 2.814, 18.292], [3.185, 5.931, 19.282], [6.373, 5.931, 19.282], [4.779, 0.745, 19.263], [1.59, 0.745, 19.263], [4.779, 3.847, 20.284], [1.59, 3.847, 20.284], [6.373, 9.052, 20.248], [3.185, 9.052, 20.248], [6.373, 1.777, 21.26], [3.185, 1.777, 21.26], [1.59, 6.972, 21.244], [4.779, 6.972, 21.244]]}}, {"contact_face": "(211)", "contact_strains_percent": [3.6, -2.5], "area_angstrom2": 49.7, "formula": "Ga54N54W36", "electron_barrier_eV": 0.92, "hole_barrier_eV": 2.23, "interface_energy_J_per_m2": 2.61, "k_mesh": [6, 4, 1], "largest_force_eV_per_angstrom": 0.097, "relaxation_settled": true, "thickest_mixed_layer_angstrom": 0.0, "contact_atoms": 36, "contact_atoms_over_3.6_angstrom_from_the_semiconductors": 19, "structure_from_the_learned_potential": {"lattice_angstrom": [[0.0, 5.194, 0.0], [-9.565, 0.0, 0.0], [2.206, -2.284, 37.092]], "species": ["W", "W", "W", "W", "W", "W", "W", "W", "W", "W", "Ga", "Ga", "N", "N", "Ga", "N", "N", "Ga", "N", "Ga", "N", "Ga", "N", "Ga", "N", "Ga", "N", "Ga", "Ga", "N", "N", "Ga", "N", "Ga", "N", "N", "N", "Ga", "Ga", "Ga", "Ga", "N", "Ga", "N", "Ga", "N", "Ga", "N", "Ga", "N", "Ga", "N", "Ga", "N", "Ga", "N", "Ga", "N", "Ga", "N", "Ga", "N", "Ga", "N", "Ga", "N", "Ga", "N", "Ga", "N", "Ga", "N", "Ga", "N", "Ga", "N", "Ga", "N", "Ga", "N", "Ga", "N", "Ga", "N", "Ga", "N", "Ga", "N", "Ga", "Ga", "Ga", "N", "N", "N", "Ga", "N", "N", "Ga", "N", "Ga", "N", "Ga", "Ga", "N", "Ga", "N", "Ga", "N", "Ga", "N", "Ga", "N", "N", "Ga", "N", "N", "Ga", "Ga", "W", "W", "W", "W", "W", "W", "W", "W", "W", "W", "W", "W", "W", "W", "W", "W", "W", "W", "W", "W", "W", "W", "W", "W", "W", "W"], "cartesian_positions_angstrom": [[-0.122, 4.613, -15.42], [-7.283, 0.667, -15.354], [-4.835, 1.977, -15.309], [-2.524, 3.312, -15.28], [-9.34, 2.309, -14.144], [-6.8, 3.402, -14.024], [-4.459, 4.792, -14.0], [-2.068, 0.935, -13.932], [-9.265, 5.005, -12.908], [-6.557, 0.947, -12.869], [-1.694, 3.099, -12.2], [-4.609, 2.739, -12.158], [-1.47, 5.208, -12.117], [-4.777, 0.662, -12.078], [-8.084, 2.827, -11.782], [-8.036, 0.765, -11.621], [-4.766, 3.23, -10.223], [-4.761, 5.183, -10.204], [-1.603, 3.191, -10.172], [-1.597, 5.16, -10.13], [-7.986, 3.271, -9.952], [-7.971, 5.204, -9.864], [-3.189, 0.625, -9.262], [-3.19, 2.58, -9.25], [-6.303, 0.644, -9.172], [-6.317, 2.595, -9.195], [-0.061, 0.633, -9.137], [-0.064, 2.577, -9.155], [-3.191, 5.183, -7.383], [-3.191, 3.223, -7.406], [-6.357, 3.233, -7.362], [-6.342, 5.188, -7.322], [-0.021, 3.229, -7.336], [-0.029, 5.18, -7.296], [-7.965, 0.633, -6.448], [-4.758, 0.64, -6.436], [-1.624, 0.636, -6.43], [-7.966, 2.594, -6.442], [-4.768, 2.595, -6.435], [-1.616, 2.591, -6.427], [-4.777, -0.0, -4.59], [-4.78, 3.238, -4.606], [-1.601, -0.002, -4.585], [-1.599, 3.237, -4.602], [-7.969, -0.0, -4.592], [-7.97, 3.237, -4.609], [-6.377, 2.599, -3.682], [-6.377, 0.642, -3.682], [-3.188, 2.599, -3.682], [-3.188, 0.642, -3.682], [0.0, 2.599, -3.682], [0.0, 0.642, -3.682], [-3.188, 0.002, -1.841], [-3.188, 3.239, -1.841], [0.0, 0.002, -1.841], [0.0, 3.239, -1.841], [-6.377, 0.002, -1.841], [-6.377, 3.239, -1.841], [-4.783, 2.599, -0.92], [-4.783, 0.642, -0.92], [-1.594, 2.599, -0.92], [-1.594, 0.642, -0.92], [-7.971, 2.599, -0.92], [-7.971, 0.642, -0.92], [-1.594, 0.002, 0.92], [-1.594, 3.239, 0.92], [-7.971, 0.002, 0.92], [-7.971, 3.239, 0.92], [-4.783, 0.002, 0.92], [-4.783, 3.239, 0.92], [-3.188, 2.599, 1.841], [-3.188, 0.642, 1.841], [0.0, 2.599, 1.841], [0.0, 0.642, 1.841], [-6.377, 2.599, 1.841], [-6.377, 0.642, 1.841], [0.0, 0.002, 3.682], [0.0, 3.239, 3.682], [-6.377, 0.002, 3.682], [-6.377, 3.239, 3.682], [-3.188, 0.002, 3.682], [-3.188, 3.239, 3.682], [-1.593, 2.599, 4.593], [-1.594, 0.642, 4.608], [-7.966, 2.599, 4.59], [-7.968, 0.643, 4.601], [-4.789, 2.597, 4.587], [-4.786, 0.642, 4.604], [-7.952, 5.197, 6.427], [-4.797, 5.195, 6.432], [-1.594, 5.197, 6.441], [-4.81, 3.239, 6.43], [-7.95, 3.242, 6.437], [-1.592, 3.237, 6.448], [-3.219, 2.593, 7.304], [-9.543, 0.646, 7.345], [-3.204, 0.64, 7.352], [-9.537, 2.6, 7.322], [-6.378, 0.634, 7.398], [-6.379, 2.593, 7.38], [-3.253, 3.244, 9.143], [-9.492, 5.204, 9.165], [-3.243, 5.19, 9.182], [-9.506, 3.254, 9.179], [-6.373, 5.188, 9.241], [-6.384, 3.233, 9.254], [-1.607, 2.633, 9.89], [-1.577, 0.691, 9.952], [-4.794, 2.584, 10.143], [-4.796, 0.612, 10.174], [-7.955, 2.592, 10.186], [-7.955, 0.639, 10.204], [-1.77, 3.361, 11.675], [-1.48, 0.259, 11.772], [-8.008, 3.26, 12.062], [-4.699, 2.654, 12.112], [-7.832, 0.128, 12.134], [-4.956, 0.494, 12.207], [-0.197, 3.392, 12.868], [-2.908, 2.247, 12.89], [-5.026, 3.549, 13.978], [-7.402, 2.213, 13.947], [-0.212, 0.899, 14.029], [-2.738, 4.999, 14.106], [-7.011, 5.056, 15.266], [-4.681, 1.192, 15.314], [-2.248, 2.548, 15.352], [-9.406, 3.762, 15.399], [-9.022, 1.398, 16.596], [-6.641, 2.707, 16.553], [-1.873, 0.142, 16.62], [-4.259, 4.012, 16.618], [-8.638, 4.23, 17.904], [-6.257, 0.328, 17.86], [-1.466, 2.94, 17.935], [-3.866, 1.643, 17.888], [-8.249, 1.861, 19.164], [-5.853, 3.152, 19.161], [-1.062, 0.568, 19.223], [-3.45, 4.454, 19.21], [-7.867, 4.696, 20.464], [-5.437, 0.77, 20.466], [-0.68, 3.382, 20.519], [-3.071, 2.075, 20.502]]}, "structure_relaxed_in_r2scan": {"lattice_angstrom": [[0.0, 5.194, 0.0], [-9.565, 0.0, 0.0], [2.307, -2.323, 37.063]], "species": ["W", "W", "W", "W", "W", "W", "W", "W", "W", "W", "Ga", "Ga", "N", "N", "Ga", "N", "N", "Ga", "N", "Ga", "N", "Ga", "N", "Ga", "N", "Ga", "N", "Ga", "Ga", "N", "N", "Ga", "N", "Ga", "N", "N", "N", "Ga", "Ga", "Ga", "Ga", "N", "Ga", "N", "Ga", "N", "Ga", "N", "Ga", "N", "Ga", "N", "Ga", "N", "Ga", "N", "Ga", "N", "Ga", "N", "Ga", "N", "Ga", "N", "Ga", "N", "Ga", "N", "Ga", "N", "Ga", "N", "Ga", "N", "Ga", "N", "Ga", "N", "Ga", "N", "Ga", "N", "Ga", "N", "Ga", "N", "Ga", "N", "Ga", "Ga", "Ga", "N", "N", "N", "Ga", "N", "N", "Ga", "N", "Ga", "N", "Ga", "Ga", "N", "Ga", "N", "Ga", "N", "Ga", "N", "Ga", "N", "N", "Ga", "N", "N", "Ga", "Ga", "W", "W", "W", "W", "W", "W", "W", "W", "W", "W", "W", "W", "W", "W", "W", "W", "W", "W", "W", "W", "W", "W", "W", "W", "W", "W"], "cartesian_positions_angstrom": [[-0.206, 4.634, -15.388], [-7.357, 0.675, -15.338], [-4.888, 2.005, -15.292], [-2.589, 3.349, -15.284], [-9.412, 2.342, -14.099], [-6.85, 3.445, -14.018], [-4.537, 4.83, -13.99], [-2.128, 1.0, -13.901], [-9.29, 5.036, -12.9], [-6.569, 1.014, -12.892], [-1.69, 3.106, -12.17], [-4.53, 2.74, -12.204], [-1.513, 5.179, -12.1], [-4.77, 0.688, -12.081], [-8.137, 2.818, -11.776], [-8.018, 0.738, -11.621], [-4.756, 3.247, -10.215], [-4.755, 5.193, -10.223], [-1.584, 3.206, -10.125], [-1.584, 5.165, -10.129], [-7.981, 3.271, -9.938], [-7.96, 5.198, -9.872], [-3.183, 0.638, -9.256], [-3.187, 2.594, -9.26], [-6.295, 0.65, -9.169], [-6.305, 2.603, -9.217], [-0.045, 0.642, -9.126], [-0.05, 2.585, -9.142], [-3.188, 5.189, -7.397], [-3.188, 3.231, -7.39], [-6.352, 3.238, -7.358], [-6.335, 5.192, -7.336], [-0.012, 3.236, -7.31], [-0.022, 5.185, -7.302], [-7.957, 0.637, -6.442], [-4.754, 0.643, -6.431], [-1.619, 0.64, -6.426], [-7.957, 2.597, -6.444], [-4.765, 2.598, -6.442], [-1.614, 2.594, -6.43], [-4.776, -0.0, -4.598], [-4.78, 3.238, -4.599], [-1.602, -0.001, -4.593], [-1.599, 3.238, -4.592], [-7.968, -0.0, -4.599], [-7.968, 3.238, -4.6], [-6.377, 2.599, -3.682], [-6.377, 0.642, -3.682], [-3.188, 2.599, -3.682], [-3.188, 0.642, -3.682], [0.0, 2.599, -3.682], [0.0, 0.642, -3.682], [-3.188, 0.002, -1.841], [-3.188, 3.239, -1.841], [0.0, 0.002, -1.841], [0.0, 3.239, -1.841], [-6.377, 0.002, -1.841], [-6.377, 3.239, -1.841], [-4.783, 2.599, -0.92], [-4.783, 0.642, -0.92], [-1.594, 2.599, -0.92], [-1.594, 0.642, -0.92], [-7.971, 2.599, -0.92], [-7.971, 0.642, -0.92], [-1.594, 0.002, 0.92], [-1.594, 3.239, 0.92], [-7.971, 0.002, 0.92], [-7.971, 3.239, 0.92], [-4.783, 0.002, 0.92], [-4.783, 3.239, 0.92], [-3.188, 2.599, 1.841], [-3.188, 0.642, 1.841], [0.0, 2.599, 1.841], [0.0, 0.642, 1.841], [-6.377, 2.599, 1.841], [-6.377, 0.642, 1.841], [0.0, 0.002, 3.682], [0.0, 3.239, 3.682], [-6.377, 0.002, 3.682], [-6.377, 3.239, 3.682], [-3.188, 0.002, 3.682], [-3.188, 3.239, 3.682], [-1.595, 2.598, 4.599], [-1.595, 0.642, 4.601], [-7.966, 2.598, 4.595], [-7.967, 0.643, 4.595], [-4.789, 2.597, 4.594], [-4.786, 0.642, 4.597], [-7.954, 5.199, 6.435], [-4.801, 5.196, 6.44], [-1.601, 5.198, 6.447], [-4.81, 3.241, 6.426], [-7.952, 3.244, 6.428], [-1.599, 3.239, 6.44], [-3.222, 2.594, 7.32], [-9.55, 0.65, 7.329], [-3.21, 0.641, 7.348], [-9.542, 2.602, 7.323], [-6.379, 0.64, 7.389], [-6.381, 2.598, 7.388], [-3.256, 3.244, 9.146], [-9.507, 5.209, 9.17], [-3.255, 5.191, 9.201], [-9.518, 3.259, 9.154], [-6.376, 5.2, 9.26], [-6.382, 3.245, 9.239], [-1.606, 2.614, 9.894], [-1.588, 0.679, 9.949], [-4.802, 2.578, 10.151], [-4.801, 0.616, 10.19], [-7.964, 2.61, 10.17], [-7.969, 0.666, 10.164], [-1.725, 3.33, 11.666], [-1.558, 0.206, 11.783], [-7.984, 3.316, 12.008], [-4.715, 2.693, 12.096], [-7.853, 0.18, 12.121], [-4.994, 0.536, 12.282], [-0.144, 3.407, 12.851], [-2.902, 2.257, 12.89], [-4.989, 3.524, 13.937], [-7.389, 2.176, 13.968], [-0.207, 0.89, 14.005], [-2.736, 4.991, 14.117], [-6.994, 5.034, 15.258], [-4.666, 1.187, 15.304], [-2.218, 2.537, 15.343], [-9.385, 3.754, 15.37], [-8.999, 1.381, 16.602], [-6.622, 2.702, 16.552], [-1.849, 0.13, 16.62], [-4.238, 4.005, 16.611], [-8.615, 4.217, 17.888], [-6.226, 0.323, 17.856], [-1.43, 2.929, 17.924], [-3.84, 1.641, 17.878], [-8.214, 1.848, 19.155], [-5.84, 3.143, 19.15], [-1.041, 0.555, 19.207], [-3.431, 4.43, 19.194], [-7.842, 4.683, 20.441], [-5.408, 0.754, 20.451], [-0.649, 3.368, 20.497], [-3.04, 2.061, 20.476]]}}, {"contact_face": "(110)", "contact_strains_percent": [5.5, -1.7], "area_angstrom2": 66.2, "formula": "Ga64N64W54", "electron_barrier_eV": 0.81, "hole_barrier_eV": 2.35, "interface_energy_J_per_m2": 2.78, "k_mesh": [6, 2, 1], "largest_force_eV_per_angstrom": 0.088, "relaxation_settled": true, "thickest_mixed_layer_angstrom": 0.0, "contact_atoms": 54, "contact_atoms_over_3.6_angstrom_from_the_semiconductors": 36, "structure_from_the_learned_potential": {"lattice_angstrom": [[0.0, 5.194, 0.0], [-12.754, 0.0, 0.0], [5.304, 1.765, 35.656]], "species": ["W", "W", "W", "W", "W", "W", "W", "W", "W", "W", "W", "W", "W", "W", "W", "W", "W", "W", "N", "N", "Ga", "Ga", "N", "Ga", "Ga", "N", "Ga", "Ga", "Ga", "N", "N", "N", "Ga", "N", "N", "N", "Ga", "N", "Ga", "Ga", "N", "Ga", "N", "N", "N", "Ga", "N", "Ga", "Ga", "Ga", "Ga", "N", "Ga", "N", "Ga", "N", "Ga", "N", "Ga", "N", "Ga", "N", "Ga", "N", "Ga", "N", "Ga", "N", "Ga", "N", "Ga", "N", "Ga", "N", "Ga", "N", "Ga", "N", "Ga", "N", "Ga", "N", "Ga", "N", "Ga", "N", "Ga", "N", "Ga", "N", "Ga", "N", "Ga", "N", "Ga", "N", "Ga", "N", "Ga", "N", "Ga", "N", "Ga", "N", "Ga", "N", "Ga", "N", "Ga", "N", "Ga", "N", "Ga", "N", "Ga", "Ga", "Ga", "Ga", "N", "N", "N", "N", "Ga", "N", "Ga", "Ga", "N", "Ga", "N", "N", "N", "Ga", "N", "N", "N", "Ga", "Ga", "Ga", "N", "Ga", "N", "Ga", "Ga", "Ga", "N", "N", "W", "W", "W", "W", "W", "W", "W", "W", "W", "W", "W", "W", "W", "W", "W", "W", "W", "W", "W", "W", "W", "W", "W", "W", "W", "W", "W", "W", "W", "W", "W", "W", "W", "W", "W", "W"], "cartesian_positions_angstrom": [[-12.714, 2.903, -14.534], [-11.29, 0.607, -14.532], [-9.847, 3.497, -14.524], [-8.458, 1.215, -14.515], [-1.357, 5.216, -14.507], [-2.812, 2.337, -14.494], [-5.633, 1.793, -14.477], [-4.183, 4.651, -14.469], [-7.0, 4.089, -14.468], [-9.166, 5.06, -12.484], [-0.651, 1.394, -12.421], [-6.336, 0.429, -12.399], [-3.465, 0.839, -12.387], [-11.982, 4.31, -12.404], [-10.598, 2.115, -12.308], [-2.035, 3.68, -12.246], [-7.785, 2.73, -12.102], [-4.868, 3.194, -12.068], [-11.176, 3.239, -10.31], [-1.641, 3.279, -10.18], [-11.106, 0.12, -10.15], [-1.593, 0.08, -10.126], [-7.933, 3.156, -10.112], [-4.78, 5.22, -10.1], [-7.916, 5.192, -10.097], [-4.802, 3.216, -10.064], [-0.004, 2.645, -9.285], [-9.575, 2.593, -9.248], [-3.175, 2.6, -9.196], [-12.737, 0.683, -9.196], [-3.193, 0.659, -9.165], [-9.534, 0.628, -9.162], [-6.368, 2.537, -9.141], [-6.355, 0.596, -9.127], [0.001, 3.249, -7.422], [-9.578, 3.224, -7.402], [-12.751, 5.206, -7.358], [-3.187, 3.237, -7.363], [-3.185, 5.189, -7.325], [-9.568, 5.178, -7.328], [-6.379, 3.21, -7.334], [-6.372, 5.158, -7.292], [-1.587, 0.647, -6.44], [-11.163, 0.642, -6.441], [-7.977, 0.625, -6.426], [-11.172, 2.599, -6.46], [-4.776, 0.631, -6.42], [-1.58, 2.605, -6.451], [-7.99, 2.581, -6.434], [-4.772, 2.586, -6.42], [-4.78, -0.003, -4.578], [-4.782, 3.237, -4.598], [-1.591, 0.003, -4.593], [-1.591, 3.24, -4.614], [-11.161, 0.002, -4.594], [-11.161, 3.237, -4.62], [-7.973, -0.004, -4.581], [-7.976, 3.234, -4.607], [-6.377, 2.599, -3.682], [-6.377, 0.642, -3.682], [-3.188, 2.599, -3.682], [-3.188, 0.642, -3.682], [0.0, 2.599, -3.682], [0.0, 0.642, -3.682], [-9.565, 2.599, -3.682], [-9.565, 0.642, -3.682], [-3.188, 0.002, -1.841], [-3.188, 3.239, -1.841], [0.0, 0.002, -1.841], [0.0, 3.239, -1.841], [-9.565, 0.002, -1.841], [-9.565, 3.239, -1.841], [-6.377, 0.002, -1.841], [-6.377, 3.239, -1.841], [-4.783, 2.599, -0.92], [-4.783, 0.642, -0.92], [-1.594, 2.599, -0.92], [-1.594, 0.642, -0.92], [-11.16, 2.599, -0.92], [-11.16, 0.642, -0.92], [-7.971, 2.599, -0.92], [-7.971, 0.642, -0.92], [-1.594, 0.002, 0.92], [-1.594, 3.239, 0.92], [-11.16, 0.002, 0.92], [-11.16, 3.239, 0.92], [-7.971, 0.002, 0.92], [-7.971, 3.239, 0.92], [-4.783, 0.002, 0.92], [-4.783, 3.239, 0.92], [-3.188, 2.599, 1.841], [-3.188, 0.642, 1.841], [0.0, 2.599, 1.841], [0.0, 0.642, 1.841], [-9.565, 2.599, 1.841], [-9.565, 0.642, 1.841], [-6.377, 2.599, 1.841], [-6.377, 0.642, 1.841], [0.0, 0.002, 3.682], [0.0, 3.239, 3.682], [-9.565, 0.002, 3.682], [-9.565, 3.239, 3.682], [-6.377, 0.002, 3.682], [-6.377, 3.239, 3.682], [-3.188, 0.002, 3.682], [-3.188, 3.239, 3.682], [-1.591, 2.596, 4.578], [-1.593, 0.642, 4.598], [-11.157, 2.602, 4.593], [-11.157, 0.644, 4.614], [-7.972, 2.601, 4.593], [-7.973, 0.642, 4.619], [-4.784, 2.595, 4.581], [-4.788, 0.639, 4.607], [-1.583, 5.19, 6.422], [-4.8, 5.185, 6.435], [-11.146, 5.208, 6.452], [-7.984, 5.203, 6.46], [-1.587, 3.236, 6.42], [-4.786, 3.23, 6.425], [-7.973, 3.246, 6.438], [-11.152, 3.25, 6.439], [-3.182, 2.572, 7.293], [-3.19, 0.623, 7.335], [-6.379, 2.591, 7.326], [-12.749, 2.602, 7.326], [-12.751, 0.649, 7.366], [-9.562, 2.618, 7.354], [-6.39, 0.637, 7.401], [-9.565, 0.661, 7.424], [-3.164, 3.209, 9.127], [-3.178, 5.148, 9.144], [-6.344, 3.24, 9.159], [0.0, 3.268, 9.165], [-9.546, 3.293, 9.189], [-12.739, 5.209, 9.201], [-6.387, 5.204, 9.246], [-9.569, 5.254, 9.287], [-1.614, 0.635, 10.066], [-4.726, 2.611, 10.095], [-4.746, 0.576, 10.109], [-1.588, 2.638, 10.099], [-11.152, 2.69, 10.125], [-7.917, 2.733, 10.143], [-11.204, 0.689, 10.192], [-7.987, 0.66, 10.312], [-1.682, 0.63, 12.073], [-4.605, 0.166, 12.099], [-11.617, 1.12, 12.257], [-7.423, 4.748, 12.303], [-8.809, 1.75, 12.405], [-0.286, 3.463, 12.392], [-10.23, 4.029, 12.419], [-3.151, 3.054, 12.4], [-5.983, 2.498, 12.482], [-3.819, 1.525, 14.466], [-1.003, 2.088, 14.476], [-2.451, 4.424, 14.481], [-12.387, 4.968, 14.503], [-10.935, 2.653, 14.512], [-5.278, 3.844, 14.513], [-6.672, 0.932, 14.517], [-8.117, 3.235, 14.529], [-9.54, 0.339, 14.535], [-4.551, 0.086, 16.715], [-3.134, 2.967, 16.71], [-1.731, 0.653, 16.719], [-7.396, 4.688, 16.723], [-5.969, 2.386, 16.721], [-10.243, 4.102, 16.734], [-8.821, 1.794, 16.729], [-0.316, 3.53, 16.722], [-11.664, 1.216, 16.73], [-5.262, 3.828, 18.926], [-3.843, 1.524, 18.925], [-2.424, 4.416, 18.933], [-8.114, 3.236, 18.928], [-6.689, 0.932, 18.927], [-10.951, 2.66, 18.946], [-9.536, 0.347, 18.938], [-1.017, 2.098, 18.946], [-12.362, 4.978, 18.944]]}, "structure_relaxed_in_r2scan": {"lattice_angstrom": [[0.0, 5.194, 0.0], [-12.754, 0.0, 0.0], [5.31, 1.754, 35.618]], "species": ["W", "W", "W", "W", "W", "W", "W", "W", "W", "W", "W", "W", "W", "W", "W", "W", "W", "W", "N", "N", "Ga", "Ga", "N", "Ga", "Ga", "N", "Ga", "Ga", "Ga", "N", "N", "N", "Ga", "N", "N", "N", "Ga", "N", "Ga", "Ga", "N", "Ga", "N", "N", "N", "Ga", "N", "Ga", "Ga", "Ga", "Ga", "N", "Ga", "N", "Ga", "N", "Ga", "N", "Ga", "N", "Ga", "N", "Ga", "N", "Ga", "N", "Ga", "N", "Ga", "N", "Ga", "N", "Ga", "N", "Ga", "N", "Ga", "N", "Ga", "N", "Ga", "N", "Ga", "N", "Ga", "N", "Ga", "N", "Ga", "N", "Ga", "N", "Ga", "N", "Ga", "N", "Ga", "N", "Ga", "N", "Ga", "N", "Ga", "N", "Ga", "N", "Ga", "N", "Ga", "N", "Ga", "N", "Ga", "N", "Ga", "Ga", "Ga", "Ga", "N", "N", "N", "N", "Ga", "N", "Ga", "Ga", "N", "Ga", "N", "N", "N", "Ga", "N", "N", "N", "Ga", "Ga", "Ga", "N", "Ga", "N", "Ga", "Ga", "Ga", "N", "N", "W", "W", "W", "W", "W", "W", "W", "W", "W", "W", "W", "W", "W", "W", "W", "W", "W", "W", "W", "W", "W", "W", "W", "W", "W", "W", "W", "W", "W", "W", "W", "W", "W", "W", "W", "W"], "cartesian_positions_angstrom": [[-12.712, 2.907, -14.519], [-11.297, 0.612, -14.518], [-9.861, 3.492, -14.5], [-8.465, 1.213, -14.498], [-1.374, 5.215, -14.498], [-2.81, 2.343, -14.489], [-5.633, 1.794, -14.472], [-4.199, 4.651, -14.464], [-7.015, 4.082, -14.457], [-9.171, 5.052, -12.456], [-0.658, 1.415, -12.399], [-6.326, 0.419, -12.391], [-3.481, 0.859, -12.371], [-12.018, 4.301, -12.395], [-10.586, 2.112, -12.293], [-2.068, 3.679, -12.249], [-7.774, 2.712, -12.127], [-4.883, 3.197, -12.09], [-11.18, 3.223, -10.33], [-1.634, 3.286, -10.162], [-11.088, 0.131, -10.182], [-1.581, 0.082, -10.146], [-7.938, 3.184, -10.105], [-4.775, 5.221, -10.11], [-7.896, 5.208, -10.112], [-4.798, 3.231, -10.055], [0.002, 2.648, -9.285], [-9.572, 2.61, -9.261], [-3.177, 2.611, -9.199], [-12.722, 0.685, -9.196], [-3.181, 0.669, -9.165], [-9.528, 0.643, -9.155], [-6.369, 2.56, -9.155], [-6.348, 0.619, -9.114], [0.004, 3.254, -7.414], [-9.578, 3.231, -7.398], [-12.748, 5.21, -7.364], [-3.187, 3.243, -7.352], [-3.184, 5.193, -7.334], [-9.565, 5.186, -7.336], [-6.38, 3.219, -7.327], [-6.371, 5.166, -7.298], [-1.585, 0.65, -6.439], [-11.161, 0.645, -6.436], [-7.975, 0.63, -6.419], [-11.169, 2.6, -6.462], [-4.773, 0.636, -6.416], [-1.58, 2.606, -6.456], [-7.989, 2.583, -6.441], [-4.774, 2.588, -6.425], [-4.78, -0.003, -4.583], [-4.782, 3.238, -4.593], [-1.592, 0.003, -4.599], [-1.59, 3.24, -4.611], [-11.161, 0.001, -4.597], [-11.161, 3.238, -4.616], [-7.973, -0.004, -4.585], [-7.976, 3.235, -4.604], [-6.377, 2.599, -3.682], [-6.377, 0.642, -3.682], [-3.188, 2.599, -3.682], [-3.188, 0.642, -3.682], [0.0, 2.599, -3.682], [0.0, 0.642, -3.682], [-9.565, 2.599, -3.682], [-9.565, 0.642, -3.682], [-3.188, 0.002, -1.841], [-3.188, 3.239, -1.841], [0.0, 0.002, -1.841], [0.0, 3.239, -1.841], [-9.565, 0.002, -1.841], [-9.565, 3.239, -1.841], [-6.377, 0.002, -1.841], [-6.377, 3.239, -1.841], [-4.783, 2.599, -0.92], [-4.783, 0.642, -0.92], [-1.594, 2.599, -0.92], [-1.594, 0.642, -0.92], [-11.16, 2.599, -0.92], [-11.16, 0.642, -0.92], [-7.971, 2.599, -0.92], [-7.971, 0.642, -0.92], [-1.594, 0.002, 0.92], [-1.594, 3.239, 0.92], [-11.16, 0.002, 0.92], [-11.16, 3.239, 0.92], [-7.971, 0.002, 0.92], [-7.971, 3.239, 0.92], [-4.783, 0.002, 0.92], [-4.783, 3.239, 0.92], [-3.188, 2.599, 1.841], [-3.188, 0.642, 1.841], [0.0, 2.599, 1.841], [0.0, 0.642, 1.841], [-9.565, 2.599, 1.841], [-9.565, 0.642, 1.841], [-6.377, 2.599, 1.841], [-6.377, 0.642, 1.841], [0.0, 0.002, 3.682], [0.0, 3.239, 3.682], [-9.565, 0.002, 3.682], [-9.565, 3.239, 3.682], [-6.377, 0.002, 3.682], [-6.377, 3.239, 3.682], [-3.188, 0.002, 3.682], [-3.188, 3.239, 3.682], [-1.592, 2.596, 4.584], [-1.593, 0.643, 4.593], [-11.157, 2.602, 4.599], [-11.156, 0.645, 4.61], [-7.973, 2.6, 4.598], [-7.972, 0.642, 4.616], [-4.785, 2.595, 4.586], [-4.788, 0.64, 4.604], [-1.586, 5.191, 6.426], [-4.8, 5.186, 6.442], [-11.146, 5.209, 6.457], [-7.981, 5.203, 6.464], [-1.586, 3.239, 6.416], [-4.787, 3.233, 6.42], [-7.973, 3.248, 6.436], [-11.15, 3.253, 6.439], [-3.182, 2.577, 7.3], [-3.192, 0.63, 7.328], [-6.377, 2.596, 7.338], [-12.749, 2.604, 7.335], [-12.752, 0.655, 7.353], [-9.56, 2.621, 7.366], [-6.39, 0.642, 7.4], [-9.561, 0.664, 7.416], [-3.16, 3.229, 9.117], [-3.18, 5.17, 9.157], [-6.341, 3.253, 9.156], [0.008, 3.279, 9.162], [-9.535, 3.294, 9.196], [-12.742, 5.222, 9.201], [-6.386, 5.22, 9.264], [-9.566, 5.257, 9.289], [-1.61, 0.652, 10.057], [-4.709, 2.628, 10.113], [-4.75, 0.604, 10.104], [-1.584, 2.643, 10.114], [-11.148, 2.694, 10.148], [-7.901, 2.742, 10.183], [-11.2, 0.704, 10.165], [-7.994, 0.639, 10.334], [-1.697, 0.616, 12.091], [-4.584, 0.136, 12.124], [-11.637, 1.103, 12.254], [-7.402, 4.728, 12.299], [-8.836, 1.724, 12.393], [-0.303, 3.472, 12.384], [-10.234, 4.033, 12.405], [-3.142, 3.034, 12.395], [-5.988, 2.472, 12.458], [-3.827, 1.506, 14.462], [-1.01, 2.076, 14.473], [-2.449, 4.412, 14.48], [-12.384, 4.965, 14.497], [-10.942, 2.638, 14.506], [-5.278, 3.829, 14.501], [-6.682, 0.915, 14.499], [-8.117, 3.225, 14.52], [-9.537, 0.33, 14.522], [-4.555, 0.079, 16.702], [-3.137, 2.957, 16.694], [-1.735, 0.639, 16.709], [-7.397, 4.681, 16.704], [-5.97, 2.378, 16.703], [-10.249, 4.088, 16.717], [-8.824, 1.785, 16.714], [-0.321, 3.515, 16.706], [-11.671, 1.2, 16.719], [-5.262, 3.82, 18.906], [-3.849, 1.515, 18.911], [-2.426, 4.406, 18.912], [-8.117, 3.223, 18.907], [-6.693, 0.924, 18.913], [-10.957, 2.644, 18.925], [-9.538, 0.333, 18.918], [-1.026, 2.087, 18.928], [-12.364, 4.965, 18.922]]}}], "run_times": ["structure search with the learned potential PET-MAD, 6 runs (138 to 188 atoms): 403 to 842 s each on 16 vCPUs (AMD EPYC, Intel Xeon).", "r²SCAN relaxation in our DFT code, 3 runs (144 to 182 atoms): 326 to 464 s each on 16 vCPUs (AMD EPYC, Intel Xeon).", "r²SCAN single point in our DFT code (182 atoms): 1,328 s on 16 vCPUs (AMD EPYC).", "r²SCAN single point in our DFT code, 2 runs (144 to 182 atoms): 250 to 504 s each on 16 vCPUs (AMD EPYC)."]}